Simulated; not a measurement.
{"material": "amorphous Si₂₃Ge₁₄Se₆₃", "nominal_atomic_percent": {"Ge": 14.0, "Se": 63.0, "Si": 23.0}, "how_its_cells_were_made": "A learned potential (a NEP) cooled 6 melts of about 100 atoms (starting temperature 1200 K) at 0.7 K/ps, under 0.3 GPa, and another, PET-MAD, annealed them. VASP, in r²SCAN+rVV10 without spin, then relaxed each glass's atoms and volume at 0 K. The melts were cooled under a load, which was chosen to bring six trial glasses near their measured densities. So fast a quench leaves more disorder than a real glass has, and the composition may really crystallise or unmix.", "cell": "Number 6 of 6. One cell's values scatter about the glass's.", "atoms_in_the_cell": {"Ge": 14, "Se": 63, "Si": 23}, "structure": {"method": "A learned potential's quench, last relaxed in r²SCAN+rVV10 by our DFT code.", "cubic_cell_side_angstrom": 14.622, "positions_angstrom": {"Ge": [[1.46, 2.39, 12.5], [2.0, 14.57, 13.02], [10.94, 0.02, 3.83], [8.76, 10.79, 1.34], [10.04, 9.06, 9.63], [9.53, 3.6, 5.78], [7.5, 2.53, 10.16], [6.75, 4.62, 8.73], [10.62, 12.69, 12.21], [0.55, 12.29, 1.14], [7.56, 11.55, 11.35], [5.7, 4.87, 4.69], [1.85, 9.59, 12.95], [13.65, 11.11, 4.16]], "Se": [[5.39, 8.85, 11.17], [8.24, 3.33, 14.41], [1.52, 12.99, 11.28], [6.87, 4.74, 2.64], [13.98, 14.51, 8.08], [12.01, 10.26, 8.73], [10.44, 5.42, 4.31], [4.48, 2.87, 4.92], [10.23, 4.77, 11.59], [8.02, 10.74, 8.95], [4.39, 11.26, 8.73], [3.66, 13.43, 14.26], [7.35, 5.19, 6.39], [5.21, 1.93, 10.93], [7.36, 0.81, 8.31], [2.57, 4.4, 12.05], [11.96, 1.6, 5.47], [8.12, 12.22, 3.23], [1.0, 2.04, 5.2], [14.2, 10.82, 13.83], [4.2, 2.43, 0.48], [4.95, 7.53, 0.57], [1.91, 4.66, 2.59], [8.84, 13.94, 11.15], [4.89, 14.0, 3.06], [8.06, 8.12, 2.13], [0.69, 8.96, 10.84], [4.42, 5.12, 8.95], [14.11, 1.8, 11.3], [12.6, 13.02, 11.0], [8.28, 7.51, 13.18], [1.08, 7.52, 14.06], [7.07, 14.4, 0.08], [9.58, 8.27, 6.77], [2.27, 2.13, 8.66], [6.7, 10.8, 14.53], [5.68, 8.33, 7.28], [11.28, 1.6, 13.0], [0.44, 12.11, 5.77], [13.76, 3.66, 8.11], [13.87, 5.43, 11.48], [12.13, 8.1, 12.8], [10.42, 13.35, 7.47], [10.85, 12.96, 14.59], [11.49, 10.53, 4.9], [5.92, 5.18, 12.41], [7.93, 6.65, 9.55], [1.89, 8.89, 7.09], [1.95, 5.28, 6.22], [9.75, 10.5, 12.11], [11.7, 4.97, 0.13], [0.54, 9.37, 3.51], [4.66, 6.98, 4.23], [0.38, 3.21, 14.46], [1.73, 0.74, 2.29], [14.46, 14.27, 14.2], [13.04, 12.53, 2.42], [12.01, 1.42, 2.07], [10.92, 1.74, 9.2], [12.97, 7.34, 6.43], [3.89, 10.78, 4.93], [8.22, 1.25, 3.07], [10.45, 4.77, 7.79]], "Si": [[7.05, 13.98, 2.33], [2.39, 3.72, 4.6], [6.95, 8.55, 0.12], [3.77, 0.35, 1.33], [11.86, 0.53, 7.48], [14.24, 12.67, 12.53], [1.69, 10.27, 5.28], [4.53, 4.06, 10.95], [1.11, 3.34, 7.07], [6.8, 7.04, 11.46], [10.89, 6.37, 6.28], [10.34, 3.62, 13.54], [8.61, 1.32, 0.79], [6.09, 6.87, 2.44], [5.99, 9.66, 9.09], [9.37, 0.1, 8.95], [0.06, 1.82, 9.11], [14.34, 7.53, 12.27], [11.97, 5.85, 12.64], [2.08, 2.79, 1.29], [3.97, 9.81, 7.0], [10.78, 0.63, 0.36], [11.68, 9.2, 6.77]]}}, "density": {"method": "The volume that VASP's r²SCAN+rVV10 gave after the learned potential's quench.", "known_error": "It was about 4% under the measured density in 32 chalcogenide glasses and films.", "g_per_cm3": 3.53}, "thermal_conductivity": {"method": "Calculated by the harmonic theory of Allen and Feldman, in r²SCAN+rVV10 without spin, by our plane-wave PAW DFT code. That relaxed the cell's atoms again at its volume, to 0.003 eV/Å, and found its force constants by perturbation theory, at 300 eV and Γ. They were interpolated to 4×4×4 wavevectors, with the long-ranged forces of the Born charges. A mode's diffusivity sums its couplings to the others by the heat flux, and we gave that sum's delta function a Gaussian's standard deviation of 0.47 meV, which is four spacings of the lower half of the modes. The modes have Bose–Einstein statistics, and the structure is frozen at every temperature. Anharmonicity, the long free paths of sound waves, any electrons' heat and a film's interfaces are left out.", "known_error": "It usually reads low, and it failed its check on changes. For about 35 chalcogenide glasses and films at room temperature, it gave a median of about 0.75 of the measured value, and 0.6 to 1.15 for eight in ten. Most bulk selenides read about 0.7, as did Ge₂Sb₂Te₅, the best-measured film, while one laboratory's films and two Te-rich glasses mostly read high. It followed the changes among bulk Ge–Ga–Se glasses, but among like tellurides it did worse than assuming none. Other temperatures are unchecked, and many such glasses soften or crystallise below 600 K.", "at_300_k_w_per_m_k": 0.148, "along_x_y_and_z_at_300_k_w_per_m_k": [0.143, 0.137, 0.164], "by_temperature_w_per_m_k": {"100 K": 0.127, "150 K": 0.137, "200 K": 0.143, "250 K": 0.146, "300 K": 0.148, "400 K": 0.151, "500 K": 0.152, "600 K": 0.153}}, "dielectric_response": {"method": "Perturbation theory in r²SCAN+rVV10 by our DFT code, on one shifted k-point, with the ions' part from the harmonic modes at Γ. One soft mode can dominate that part in a cell.", "known_error": "These weren't checked against measurements, and defect levels in a quenched cell's gap can inflate them. In 99 chalcogenide cells the electronic constant was a median 6% above that of a method in VASP, and the static one 9%.", "electronic_dielectric_constant": 5.22, "static_dielectric_constant": 8.11, "mean_born_charges_e": {"Ge": 2.02, "Se": -1.25, "Si": 2.2}}, "run_times": ["r²SCAN+rVV10 relaxation, perturbation theory with a field and Allen–Feldman sums in our DFT code (100 atoms): 826 s on 16 vCPUs (AMD EPYC)."]}